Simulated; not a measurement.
{"formula": "CsOH·2H2O", "space_group": "Pca2_1", "property": "point defect", "of": {"defect": "Sr on Cs's site", "site": ["Cs", "4a", 0.154, 0.4028, 0.3882]}, "method": {"name": "r²SCAN supercell at one k-point, searched from several starting structures in PBEsol, corrected for its size, and set against HSE06's band edges", "program": "VASP 6.6.1, with our DFT code for the band edges and the permittivity, and pydefect 0.10.1 for the correction"}, "notes": ["Charges from +1 to −1 were calculated, in a supercell of 144 atoms whose images lie 11.3 Å apart. There, at one mean-value k-point, away from Γ, VASP relaxed twelve defect structures with PBEsol, and then, with r²SCAN, the best at each charge that the defect held. A relaxation stops, often at its first step in the second functional, once it is predicted to gain under 4 meV more in the first or 8 meV in the second, and that gain is counted. One that runs out of steps may have up to 50 meV left. The size correction (after Kumagai and Oba) uses a static permittivity of 6.6 to 10.0 by axis. Of two sites it is on the one that is lowest at a charge of +1, by 0.07 eV in PBEsol. Its other charges were started only there, and on another site its levels may differ.", "The remaining notes are on the crystal's structure and ground state.", "The gap in r²SCAN is typically 20 to 30% too narrow, by our tests."], "caution": "Some of these results are doubtful; see the notes after them.", "values": {"host_band_gap_eV": 6.43, "stable_charges": [1, 0, -1], "transition_levels": [{"charges": "+1/0", "above_valence_band_eV": 5.92, "below_conduction_band_eV": 0.51}, {"charges": "0/-1", "above_valence_band_eV": 6.14, "below_conduction_band_eV": 0.28}], "formation_energy_with_fermi_level_at_valence_band_top_eV": {"+1": -2.17, "0": 3.75, "-1": 9.89}, "formation_energy_with_fermi_level_in_mid_gap_eV": 1.04, "growth_for_these_energies": {"favours_the_defect": "most", "chemical_potentials_from_elements_at_0_K_eV": {"Sr": -4.85, "Cs": -2.08}, "in_equilibrium_with": ["H₂ gas at 1000 K and 1 bar", "solid Sr(OH)₂·H₂O from the Materials Project"]}, "unpaired_electrons": {"+1": 0, "0": 1, "-1": 0}, "capture_of_a_carrier": {"charge_before": 0, "captures": "hole", "zero_phonon_line_eV": 5.92, "relaxation_energy_eV": 2.07, "mean_phonon_energy_meV": null, "huang_rhys_factor": null, "classical_barrier_to_nonradiative_capture_eV": null, "emission_peak_if_radiative_eV": 3.85, "emission_width_at_300_K_eV": 1.07}}, "structure": {"cell": {"a": 13.205, "b": 6.745, "c": 9.038}, "sites": [["Cs", "4a", 0.0797, 0.0623, 0], ["Cs", "4a", 0.154, 0.4028, 0.3882], ["O", "4a", 0.0093, 0.3114, 0.6728], ["O", "4a", 0.0597, 0.6843, 0.7395], ["O", "4a", 0.1255, 0.5251, 0.0047], ["O", "4a", 0.1448, 0.8955, 0.3614], ["O", "4a", 0.197, 0.1921, 0.6934], ["O", "4a", 0.2287, 0.8069, 0.6252], ["H", "4a", 0.0341, 0.7507, 0.2454], ["H", "4a", 0.0439, 0.5447, 0.7108], ["H", "4a", 0.0719, 0.5864, 0.0708], ["H", "4a", 0.108, 0.5795, 0.9071], ["H", "4a", 0.1267, 0.7213, 0.692], ["H", "4a", 0.1232, 0.2265, 0.686], ["H", "4a", 0.1777, 0.8663, 0.4588], ["H", "4a", 0.1962, 0.8669, 0.2844], ["H", "4a", 0.2051, 0.0529, 0.6644], ["H", "4a", 0.2246, 0.707, 0.0889]], "relaxed_in": "r²SCAN", "starting_structure": "a measured one from the Crystallography Open Database"}, "ground_state": {"method": "r²SCAN", "program": "our DFT code", "energy_above_hull_meV_per_atom": 0, "magnetic_order": "none"}, "notes_on_the_results": {"notes": ["Aligned by the mean electrostatic potential, HSE06's valence-band top lies 0.82 eV below r²SCAN's, and its conduction-band bottom 0.25 eV above r²SCAN's, whose gap is 5.36 eV with the supercell's settings. Unless it is said below, a deep level stays put while those edges move, so its depth changes by that edge's shift.", "At a charge of +1, it has 6 O at 2.44 to 3.73 Å and 8 H at 2.83 to 3.70 Å, where Cs had 15 H at 2.97 to 3.62 Å and 10 O at 3.00 to 3.60 Å (of which 4 O are now 3.39 to 4.04 Å away and 7 H are now 3.48 to 3.87 Å away), and lies 0.6 Å off the site, and one O atom has moved 1.1 Å towards the defect's site. At a charge of 0, with one unpaired electron and 67% of the atoms' spin on one Sr and two O, it has 4 O at 2.48 to 2.60 Å and 7 H at 2.82 to 3.35 Å, where Cs had 15 H at 2.97 to 3.62 Å and 10 O at 3.00 to 3.60 Å (of which 6 O are now 3.55 to 4.20 Å away and 9 H are now 3.45 to 3.99 Å away), and lies 0.7 Å off the site, and one H atom has moved 1.1 Å off its site. At a charge of −1, it has 4 O at 2.50 to 2.74 Å and 7 H at 2.89 to 3.64 Å, where Cs had 15 H at 2.97 to 3.62 Å and 10 O at 3.00 to 3.60 Å (of which 6 O are now 3.75 to 4.25 Å away and 8 H are now 3.45 to 4.08 Å away), and lies 0.7 Å off the site, and 2 H atoms have moved 0.8 to 0.9 Å off their sites.", "At a charge of 0 the defect can capture a hole from the valence-band top, which frees 5.92 eV. The atoms then rearrange, by 9.4 amu^½ Å in mass-weighted distance, and give 2.07 eV to phonons, so the emission peaks at 3.85 eV. Of that relaxation, 0.50 eV is the correction for the cell's size, mostly for the ions' polarisation beyond it. The motion and its forces are only those within the cell. An atom moves by 1.5 Å or more, so that distance is too long if a like site lies nearer. By the forces that set off that motion, the phonons' mean energy is 94 meV, and so the Huang–Rhys factor is 22. That makes the band 1.04 eV wide at half its height in the cold, and 1.07 eV at 300 K. The two states' parabolas cross 1.8 eV up, which is the classical barrier to capture without light. Any error in HSE06's gap passes into these energies. One pair of parabolas doesn't describe so long a move, so the phonons' energy, the Huang–Rhys factor and the barrier can't be trusted. The hole is taken from its band's edge, though by this method it first traps itself in this crystal, by 1.66 eV, which would lower the zero-phonon line by as much. In our tests in GaN, this method's emission peaks were 0.15 to 0.9 eV too low.", "H₂ and O₂ are taken as no richer than at 1000 K and 1 bar, and all else is at 0 K. With the Fermi level less than 2.17 eV above the valence-band top its energy is below zero, so it would form until it had pushed the Fermi level back.", "The charge 0 is stable by only 0.11 eV, which is within this method's error, so it may not be stable at all. Only the nearest neighbours are listed, so longer bonds may be left out. HSE06 often makes so wide a gap too narrow, by a few tenths of an eV or, in the widest, by over 2 eV, so levels may lie further from one edge or both than is given, and one just inside the true gap may be missed. The edges' error also passes into the formation energies of charged states, and of those with a shallow or localised carrier."], "on_the_method": {"known_error": "Twenty donors' levels were 0.15 eV from measured ones on average, but the seven deeper than 0.1 eV were 0.4 off and the worst 1.4; formation energies were 0.5 eV off for Schottky and Frenkel pairs, nearly all in halides, and a like calculation of neutral oxygen vacancies was 0.8 eV off."}}, "run_times": {"this_property": ["Our DFT code, r²SCAN single point (72 atoms, 12 k-points): 23 s on 16 vCPUs (Intel Xeon).", "Our DFT code, HSE06 single point (72 atoms, 8 k-points): 76 s on 32 vCPUs (AMD EPYC).", "Our DFT code, r²SCAN single point with band energies (72 atoms, 32 k-points, bands at 4 k-points): 21 s on 16 vCPUs (Intel Xeon).", "Our DFT code, r²SCAN DFPT Γ-point phonons, permittivity and Born charges with their ground state (72 atoms, 12 k-points, further k-points of its own for the field's response): 4.8 min on 16 vCPUs (Intel Xeon).", "pydefect, finite-size charge corrections, 16 runs: 2 to 4 s each on 4 vCPUs (AMD EPYC), summing to 44 s.", "Its runs, timed or not, include those on the perfect crystal, and any on an element, but not those behind its hull of competing phases."]}}